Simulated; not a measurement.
{"formula": "La3CuSiSe7", "space_group": "P6_3", "property": "point defect", "of": {"defect": "Mg on La's site"}, "method": {"name": "HSE06 supercell at one k-point, with the atoms held where r²SCAN+rVV10 left them after a search in PBEsol, and corrected for its size", "program": "VASP 6.6.1, with our DFT code for the band gap and the permittivities, and pydefect 0.10.1 for the correction", "known_error": "Only two deep acceptors' levels were checked, which were 0.06 and 0.13 eV deeper than measured; it binds localised holes less deeply than our study in r²SCAN, by up to 2 eV in the widest gaps."}, "notes": ["Charges from +1 to −1 were calculated, in a supercell of 48 atoms whose images lie 10.7 Å apart. There, at one mean-value k-point, away from Γ, VASP relaxed ten defect structures with PBEsol, and then, with r²SCAN+rVV10, the best at each charge that the defect held. A relaxation stops, often at its first step in the second functional, once it is predicted to gain under 4 meV more in the first or 8 meV in the second, and that gain is counted. One that runs out of steps may have up to 50 meV left. The size correction (after Kumagai and Oba) uses a static permittivity of 14.6 to 15.7 by axis.", "Only the nearest neighbours are listed, so longer bonds may be left out.", "The remaining notes are on the crystal's structure and ground state.", "r²SCAN+rVV10 puts Cu's and Ag's filled d levels too high, so such a compound's gap is typically 0.6 to 1.1 eV too narrow, and can close."], "caution": "Some of these results are doubtful; see the notes after them.", "structure": {"cell": {"a": 10.713, "c": 6.099}, "sites": [["La", "6c", 0.1281, 0.3565, 0], ["Cu", "2a", 0, 0, 0.4748], ["Si", "2b", "1/3", "2/3", 0.5874], ["Se", "2b", "1/3", "2/3", 0.2191], ["Se", "6c", 0.0899, 0.2516, 0.4855], ["Se", "6c", 0.1079, 0.5837, 0.7292]], "relaxed_in": "r²SCAN+rVV10", "starting_structure": "a calculated one from the Materials Project"}, "values": {"host_band_gap_eV": 2.27, "stable_charges": [0, -1], "further_charges_may_be_stable": true, "transition_levels": [{"charges": "0/-1", "above_valence_band_eV": null, "below_conduction_band_eV": null}]}, "ground_state": {"method": "r²SCAN+rVV10", "program": "our DFT code", "energy_above_hull_meV_per_atom": 0, "magnetic_order": "none"}, "notes_on_the_results": {"notes": ["VASP then ran HSE06 on three of the defect's structures and on the perfect cell, with the atoms held. Those are the states that were stable in r²SCAN or might become so, and the hybrid hasn't tested any other charge. The valence-band top is the perfect cell's highest level, moved by r²SCAN's step from its k-point to the true top, and the gap of 2.3 eV is HSE06's by our DFT code.", "As the Fermi level rises through the gap, the defect's charge goes from 0 to −1. (0/−1) isn't settled: at a charge of 0, not every starting structure settled in the search for a distortion that traps its hole. It isn't known whether the defect can turn positive.", "Counting from the valence-band top, the study from r²SCAN+rVV10's energies, in the same gap, has (0/−1) at 0.42 eV. That study's energy at a charge of 0 isn't plain r²SCAN's, whose self-interaction tends to spread a carrier. The trapped hole's energy is taken from its orbital, as calculated in the same structure without that carrier.", "At a charge of −1, it has 5 Se at 2.70 to 2.82 Å and 1 Cu at 3.16 Å, where La had 8 Se at 2.98 to 3.29 Å and 1 Cu at 3.35 Å (of which 3 Se are now 3.70 to 3.81 Å away), and lies 0.7 Å off the site.", "With self-interaction taken out, the study in r²SCAN traps a hole 0.42 eV from the valence-band top, at a charge of 0. Methods can differ by half an eV or more on such a carrier, even on one structure.", "Much of the conduction-band bottom lies on La, whose 4f levels r²SCAN+rVV10 misplaces, so the defect's levels are less sure than usual.", "These further numbers aren't settled. A state at a charge of 0 isn't counted, since a carrier is bound less than in r²SCAN with its self-interaction taken out. If it is counted, then by HSE06's own states, at 0 and −1, (0/−1) lies 0.25 eV above the valence-band top. The energy of so spread a hole depends on the cell. At its one k-point, the perfect crystal's highest filled level lies 0.11 eV below the valence-band top, and the hole gains up to 0.11 eV by exchange with itself.", "No starting structure put a second hole into the first one's distortion, so a state with two may lie lower than any here, which would deepen its level or add one."]}, "run_times": {"this_property": ["Our DFT code, r²SCAN single point (24 atoms, 36 k-points): 43 s on 4 vCPUs (AMD EPYC).", "Our DFT code, r²SCAN single point (24 atoms, 96 k-points): 17 s on 16 vCPUs (AMD EPYC).", "Our DFT code, r²SCAN single point with band energies, 2 runs (24 atoms, 36 k-points): 35 s (bands at 37 k-points) and 36 s (bands at 27 k-points) on 16 vCPUs (AMD EPYC).", "Our DFT code, HSE06 single point with band energies (24 atoms, 36 k-points, bands at 3 k-points): 6.8 min on 32 vCPUs (AMD EPYC).", "Our DFT code, r²SCAN single point with band energies (24 atoms, 45 k-points, bands at 4 k-points): 44 s on 4 vCPUs (AMD EPYC).", "Our DFT code, r²SCAN DFPT Γ-point phonons, permittivity and Born charges with their ground state (24 atoms, 45 k-points, further k-points of its own for the field's response): 3.4 min on 16 vCPUs (AMD EPYC).", "pydefect, finite-size charge corrections, 22 runs: 2 to 3 s each on 4 vCPUs (AMD EPYC), summing to 52 s.", "Its runs, timed or not, include those on the perfect crystal, and the semilocal search for the defect's structures."]}}